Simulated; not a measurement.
{"formula": "VRh8Ga2", "space_group": "C2/m", "property": "optical response and colour of a metal", "method": {"name": "r²SCAN", "program": "dft", "known_error": "In our tests on 21 metals, its reflectance near 633 nm missed the measured one by 4 percentage points in the median, but by 19 to 28 in copper, TiN and AuAl₂, and in an earlier test by 38 in VN."}, "notes": ["The spectrum is that of independent particles, without local fields or spin–orbit coupling. The free electrons' damping isn't calculated, but taken as 0.1 eV. The transitions between bands are smeared by 0.1 eV, and their lifetimes, which would smooth peaks and dips, are left out.", "A reflectance is a flat surface's at normal incidence, and the colour is that of its mirror reflection in daylight. They and ε are means over polarisations. The film is free-standing and has that mean ε, and the sunlight is AM1.5G. The sphere is far smaller than the wavelength, and a value for a range is a mean over photon energy.", "The lowest plasmon is taken as the first energy at which ε₁ rises through zero with an ε₂ under 2, or under 5 if that zero is sharp. The strongest peak of energy loss can lie far higher. Over 8 eV ε₁ often grazes zero, so the plasmon can be many eV wide, and another zero could have counted. Its energy hasn't been tested against measurement."], "structure": {"cell": {"a": 13.485, "b": 3.858, "c": 6.047, "beta": 106.65}, "sites": [["V", "2a", 0, 0, 0], ["Rh", "4i", 0.0972, 0, 0.4524], ["Rh", "4i", 0.1781, 0, 0.9156], ["Rh", "4i", 0.3667, 0, 0.8239], ["Rh", "4i", 0.4584, 0, 0.2726], ["Ga", "4i", 0.2755, 0, 0.3483]], "relaxed_in": "r²SCAN", "starting_structure": "a calculated one from the Alexandria database"}, "values": {"unscreened_plasma_energy_of_free_electrons_eV": 2.94, "least_unscreened_plasma_energy_over_polarisations_eV": 2.63, "polarisation_of_plasmon_and_onset": "in the direction in which the crystal conducts best", "lowest_plasmon_eV": 23.84, "interband_onset_eV": null, "reflectance_percent": {"450 nm": 70, "550 nm": 71, "633 nm": 72, "650 nm": 72}, "permittivity_at_633_nm": {"ε1": -17, "ε2": 41}, "interband_ε2": {"0.5 eV": 141, "0.75 eV": 114, "1 eV": 83, "1.25 eV": 72, "1.5 eV": 61, "2 eV": 39, "3 eV": 19, "5 eV": 6.0}, "plasmonic_quality_−ε1/ε2_at_633_nm": 0.42, "colour_CIELAB": {"L*": 88, "a*": 0, "b*": 1, "C*": 1}, "sunlight_absorbed_by_an_opaque_piece_percent": 28, "daylight_through_a_10_nm_film_percent": 10, "width_of_hyperbolic_range_eV": 0.0, "absorption_of_a_small_sphere_in_water_um2_per_um3": {"400 to 700 nm": 8.1, "700 to 1350 nm": 2.2}, "mean_interband_ε2_from_800_to_2500_nm": 90}, "ground_state": {"method": "r²SCAN", "program": "dft", "energy_above_hull_meV_per_atom": 70, "magnetic_order": "none"}, "notes_on_the_results": {"notes": ["The free electrons' plasma energy is 2.94 eV (3.2 at 41° from c, 3.0 along b and 2.6 at 25° from a). The plasmon is given for light polarised in the direction in which the crystal conducts best. That polarisation's ε₁ first rises through zero at 0.26 eV, but with an ε₂ of 274 that is too damped to count as a plasmon. The lowest zero that is sharp, or has little loss, is the plasmon at 23.84 eV.", "For light polarised in the direction in which the crystal conducts best, the ε₂ of the transitions between bands is already over 1 at 0.3 eV, the lowest energy that is looked at, so no onset is given. A clear window, in which it stays under 1 just above the plasmon, is looked for only where the plasmon lies under 5 eV.", "At 633 nm, depending on the polarisation, the reflectance runs from 71 to 73%, a contrast of 2 points.", "The absorption of a small sphere of it in water has no strong, clear peak between 0.5 and 5 eV, but rises to 86 μm² per μm³ by 5 eV. The sphere's plasmon needs ε₁ near −3.5 and a small ε₂.", "From 0.45 eV to 1.23 eV, ε₁ is negative for one polarisation and positive for another. But to count as hyperbolic it has to be larger in size than ε₂ in both, and no such range is 0.05 eV wide. Within that stretch it comes nearest at 0.79 eV, where ε is −21 + 123i at 42° from a and 17 + 100i along b."]}, "run_times": {"this_property": ["r²SCAN single point with independent-particle optics (11 atoms, 432 k-points, 182 bands, k·p interpolation between the k-points): 97 s on 16 vCPUs (Intel Xeon)."]}}